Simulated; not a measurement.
{"formula": "SrPdCl6", "space_group": "R-3m", "property": "relaxed structure and formation energy", "method": {"name": "r²SCAN+rVV10", "program": "dft", "known_error": "On crystals of molecules or chains in our tests, it missed measured formation enthalpies by 0.07 eV per atom and volumes by 3% on average. Its competing phases and elements may have used any of our builds. Put on one zero, their energies agreed within 0.13 meV per atom in nine of ten, but about one magnetic run in fifty ended in another state."}, "notes": ["A learned potential took the relaxation's first steps, and DFT finished it. No distortion of lower symmetry was looked for, except any that an order of spins or orbitals brings, so the crystal may be unstable against one.", "The hull is built from a list of measured and predicted phases of these elements, in the same method. Most of those were relaxed by a learned potential and then loosely by DFT, which in a few left the potential's cell as it was.", "In our tests the cohesive energies of 22 transition metals missed by 0.4 eV per atom on average, and a compound carries its elements' errors in proportion."], "caution": "Some of these results are doubtful; see the notes after them.", "structure": {"cell": {"a": 9.48, "c": 7.606}, "sites": [["Sr", "3a", 0, 0, 0], ["Pd", "3b", 0, 0, 0.5], ["Cl", "18h", 0.1136, 0.8864, 0.6817]], "relaxed_in": "r²SCAN+rVV10", "before_relaxation": {"source": "a calculated one, made by putting other elements into a structure from the Materials Project or the Crystallography Open Database and relaxing it with the learned potential PET-OMat", "space_group": "R-3m", "cell": {"a": 11.044, "c": 7.195}, "sites": [["Sr", "3a", 0, 0, 0], ["Pd", "3b", 0, 0, 0.5], ["Cl", "18h", 0.0998, 0.9002, 0.6903]]}}, "values": {"formation_energy_eV_per_atom": -1.428, "energy_above_hull_meV_per_atom": 64, "cohesive_energy_eV_per_atom": 3.21, "band_gap_eV": 0.86, "gap_is_direct": false, "least_direct_gap_eV": 0.87, "density_g_per_cm3": 3.42, "volume_Å3_per_atom": 24.67, "magnetic_order": "none", "dimensions_of_bonding": 1, "is_polar": false, "nearest_neighbours_Å": {"Pd–Cl": 2.32, "Sr–Cl": 3.06}, "neighbours": {"Sr": "12 Cl (6 at 3.06 and 6 at 3.61 Å)", "Pd": "6 Cl at 2.32 Å [PdCl₆ octahedron]", "Cl": "1 Pd at 2.32 Å and 2 Sr at 3.06 and 3.61 Å"}, "shortest_distances_of_other_pairs_Å": {"Sr–Pd": 3.8}, "lowest_mixture_of_other_formulas": [{"formula": "PdCl3", "space_group": "C2/c", "share_of_atoms": 0.5, "formation_energy_eV_per_atom": -0.661, "structure_is_by_analogy": true}, {"formula": "SrCl2", "space_group": "Pnma", "share_of_atoms": 0.375, "formation_energy_eV_per_atom": -2.932, "structure_is_by_analogy": true}, {"formula": "Cl2", "space_group": "Cmce", "share_of_atoms": 0.125, "formation_energy_eV_per_atom": -0.207, "structure_is_from": "the Materials Project"}], "energy_above_that_mixture_meV_per_atom": 28}, "notes_on_the_results": {"notes": ["The crystal's relaxation moved far from the starting structure.", "Through its 12 Cl, Sr shares faces with 2 Pd, edges with 6 Sr, and corners with 6 Pd. Through its 6 Cl, Pd shares faces with 2 Sr, and corners with 6 Sr.", "The strongest bonds, judged by their lengths, form chains, and the shortest contact between those is Cl–Cl at 2.89 Å.", "The formation energy is relative to fcc Sr (ferromagnetic in r²SCAN+rVV10, unlike the real metal; the moments lower that metal by about 8 meV per Sr atom), fcc Pd (ferromagnetic in r²SCAN+rVV10, unlike the real metal; the moments lower that metal by about 10 meV per Pd atom) and Cl₂ molecules.", "The crystal lies 64 meV per atom above another structure of this formula, one from Alexandria in space group C2/c. That structure has a formation energy of −1.492 eV per atom and 24.5 Å³ per atom, and is listed with 16 atoms in its primitive cell. On its own mesh of k-points, that structure's gap is 1.4 eV in r²SCAN+rVV10.", "The SrCl₂ in the mixture lies 9 meV per atom below a measured form, which is in space group Fm-3m (COD 1541509).", "No moments survive from a start with parallel spins.", "The band gap is indirect, from Γ to the zone-boundary point k = (0, 1, 0.5). The least direct gap lies at Γ. Here k is in the reciprocal axes of the conventional cell.", "In our tests on compounds of Rh, Ir, Pd, Pt or Au with oxygen or a halogen, so narrow a gap in r²SCAN+rVV10 was typically 45 to 65% narrower than HSE06's, which may itself be too wide."]}, "run_times": {"relaxation_and_ground_state": ["r²SCAN+rVV10 single point, 2 runs (8 atoms): 9 s (54 k-points, spin-polarised) and 10 s (6×6×6 k-mesh) on 4 vCPUs (AMD EPYC).", "r²SCAN+rVV10 relaxation, 2 runs (8 atoms): 14 s (54 k-points, 8 steps) and 14 s (100 k-points, 7 steps) on 4 vCPUs (AMD EPYC).", "r²SCAN+rVV10 relaxation (8 atoms, 6×6×6 k-mesh, 2 steps): 5 s on 16 vCPUs (AMD EPYC).", "r²SCAN+rVV10 single point with band energies (8 atoms, 5×5×5 k-mesh, bands at 103 k-points): 5 s on 16 vCPUs (AMD EPYC).", "r²SCAN+rVV10 single point with band energies (8 atoms, 5×5×5 k-mesh, bands at 18 k-points): 9 s on 4 vCPUs (AMD EPYC).", "Together these used 6.4 vCPU-minutes."]}}